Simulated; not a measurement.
{"formula": "CaPdAl3", "space_group": "I4mm", "property": "Bader charges", "method": {"name": "r²SCAN, with Bader's analysis of the density", "program": "our DFT code", "known_error": "In our tests on over 100 crystals, our DFT code's and VASP's mean charges of an element differed by 0.01 e in the median, and by about 0.3 e at most, in perchlorates, where our DFT code's match a calculation with all the electrons."}, "notes": ["Sites are numbered by element in the order of the structure's list, and are given only where an element's atoms differ by 0.05 e or more.", "A Bader charge is not an oxidation state: in a salt it's usually smaller, and in an alloy it also counts how the atoms share the space.", "Our own script averages the atoms' charges, and gives any maximum of the density on a bond between two like atoms of a non-metal or metalloid to those atoms.", "Electrons between the atoms, as in an electride, count as an atom's unless the density has a maximum there."], "values": {"mean_charges_e": {"Ca": 1.39, "Pd": -2.8, "Al": 0.47}, "charges_of_unlike_sites_e": {"Al1": -0.33, "Al2": 0.87}, "mean_basin_volumes_Å3": {"Ca": 14.2, "Pd": 33.9, "Al": 16.7}}, "structure": {"cell": {"a": 4.217, "c": 11.055}, "sites": [["Ca", "2a", 0, 0, 0], ["Pd", "2a", 0, 0, 0.3795], ["Al", "2a", 0, 0, 0.6035], ["Al", "4b", 0, 0.5, 0.2555]], "relaxed_in": "r²SCAN", "starting_structure": "a calculated one from the Open Quantum Materials Database"}, "ground_state": {"method": "r²SCAN", "program": "our DFT code", "energy_above_hull_meV_per_atom": 64, "magnetic_order": "none"}, "run_times": {"this_property": ["Our DFT code, r²SCAN single point with Bader charges (5 atoms, 864 k-points): 11 s on 4 vCPUs (Intel Xeon)."]}}